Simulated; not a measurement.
{"formula": "SrRuO3", "space_group": "P2_1/m", "property": "electronic permittivity and Born charges", "method": {"name": "HSE06 perturbation theory, with the ions held, on the structure from r²SCAN, in its magnetic order", "program": "dft", "known_error": "In our tests of HSE06 on 15 magnetic insulators, beside four in which it gave no value or didn't finish, the electronic permittivity was typically 6% from the measured one, and no crystal's mean error was much over 10%, except in two compounds of Eu, whose values were 20 and 51% too high, but no tested crystal had a moment on a 4d or 5d metal."}, "notes": ["The indices and the reflectance, at normal incidence, hold well below the gap and above the vibrations, and the polarisability is by Clausius and Mossotti's relation. A single permittivity is a mean over directions, and the single index and the reflectance follow from the mean electronic permittivity. The principal indices are listed lowest first, and the birefringence is their spread.", "Tensors have x along a and y in the plane of a and b, and a Born tensor is that of the atom at its site's listed position, with a row for each direction of the field. An element's sites are numbered in the structure's order.", "The structure's stability wasn't tested in HSE06.", "The remaining notes are on the crystal's structure and ground state.", "r²SCAN can choose the wrong magnetic order, or give one to a crystal that really has none."], "caution": "Some of these results are doubtful; see the notes after them.", "values": {"electronic_permittivity": 5.01, "refractive_index": 2.24, "principal_refractive_indices": [1.971, 2.313, 2.408], "birefringence": 0.437, "reflectance_below_the_gap": 0.146, "electronic_polarisability_Å3_per_formula_unit": 8.93, "electronic_permittivity_tensor": [[4.09, 0, 0.5], [0, 5.8, 0], [0.5, 0, 5.15]], "born_charges_e": [{"site": "Sr", "mean": 2.88, "tensor": [[3.03, 0, -0.03], [0, 2.42, 0], [-0.08, 0, 3.18]]}, {"site": "Ru", "mean": 3.65, "tensor": [[1.76, 0, 0.9], [0, 5.15, 0], [0.72, 0, 4.03]]}, {"site": "O1", "mean": -2.16, "tensor": [[-2.02, 0, -0.07], [0, -3.22, 0], [-0.05, 0, -1.24]]}, {"site": "O2", "mean": -2.32, "tensor": [[-1.8, 0, -0.35], [0, -2.98, 0], [-0.29, 0, -2.19]]}, {"site": "O3", "mean": -2.05, "tensor": [[-0.98, 0, -0.45], [0, -1.38, 0], [-0.3, 0, -3.79]]}]}, "structure": {"cell": {"a": 6.19, "b": 3.241, "c": 6.656, "beta": 101.65}, "sites": [["Sr", "2e", 0.1771, 0.25, 0.2772], ["Ru", "2e", 0.6689, 0.25, 0.1635], ["O", "2e", 0.1388, 0.25, 0.8735], ["O", "2e", 0.5487, 0.25, 0.8483], ["O", "2e", 0.7573, 0.25, 0.4417]], "relaxed_in": "r²SCAN", "starting_structure": "a calculated one from the Alexandria database"}, "ground_state": {"method": "r²SCAN", "program": "dft", "energy_above_hull_meV_per_atom": 67, "magnetic_order": "antiferromagnetic"}, "notes_on_the_results": {"notes": ["Where the gap without exact exchange is narrow or closed, as it is here, HSE06's electronic permittivity can be far off.", "The remaining notes are on the crystal's structure and ground state.", "The crystal lies 67 meV per atom above another structure of this formula, one from the Materials Project in space group Pnma.", "Without a U, the gap in r²SCAN of a compound with moments on an open d shell can be several times too narrow.", "The ground state leaves out spin–orbit coupling, which is strong on Ru, and can change or remove the moments, and with them the order and any gap."]}, "run_times": {"this_property": ["HSE06 single point (20 atoms, 40 k-points, spin-polarised): 51 s on 16 vCPUs (AMD EPYC).", "HSE06 DFPT permittivity and Born charges with their ground state (20 atoms, 40 k-points, further k-points of its own for the field's response, spin-polarised): 8.0 min on 32 vCPUs (Intel Xeon).", "Together these used 4.5 vCPU-hours."]}}